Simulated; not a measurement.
{"formula": "CaMgGe2O6", "space_group": "C2/c", "property": "point defect", "of": {"defect": "Ge vacancy"}, "method": {"name": "HSE06 supercell at one k-point, with the atoms held where r²SCAN left them after a search in PBEsol, and corrected for its size", "program": "VASP 6.6.1, with our DFT code for the band gap and the permittivities, and pydefect 0.10.1 for the correction", "known_error": "This sort of defect wasn't checked systematically, but donors' levels deeper than 0.1 eV were 0.3 eV from measured ones on average, and anion vacancies' 0.5 eV."}, "notes": ["Charges from +2 to −4 were calculated, in a supercell of 80 atoms whose images lie 10.1 Å apart. There, at one mean-value k-point, away from Γ, VASP relaxed 68 defect structures with PBEsol, and then, with r²SCAN, the best at each charge that the defect held. A relaxation stops, often at its first step in the second functional, once it is predicted to gain under 4 meV more in the first or 8 meV in the second, and that gain is counted. One that runs out of steps may have up to 50 meV left. The size correction (after Kumagai and Oba) uses a static permittivity of 8.4 to 9.5 by axis.", "At a charge of −2 or above, the vacancy's holes can bond the anions around it in many ways. So further starting structures brought those anions together, or moved one towards the empty site. The most promising new structures, if any, were also relaxed in r²SCAN, and count where it finds them clearly lower. A still lower one isn't ruled out.", "Each charge's spin was chosen at a k-point that splits degenerate levels, and in PBEsol unless another came close there, so a higher one may be the true one. Only the nearest neighbours are listed, so longer bonds may be left out.", "The remaining notes are on the crystal's structure and ground state.", "The gap in r²SCAN is typically 20 to 30% too narrow, by our tests."], "caution": "Some of these results are doubtful; see the notes after them.", "values": {"host_band_gap_eV": 5.17, "stable_charges": [2, 1, 0, -1, -2, -4], "further_charges_may_be_stable": true, "transition_levels": [{"charges": "+2/+1", "above_valence_band_eV": 0.75, "below_conduction_band_eV": 4.42}, {"charges": "+1/0", "above_valence_band_eV": 1.38, "below_conduction_band_eV": 3.79}, {"charges": "0/-1", "above_valence_band_eV": 2.53, "below_conduction_band_eV": 2.64}, {"charges": "-1/-2", "above_valence_band_eV": 3.39, "below_conduction_band_eV": 1.78}, {"charges": "-2/-4", "above_valence_band_eV": 3.6, "below_conduction_band_eV": 1.57}]}, "structure": {"cell": {"a": 10.124, "b": 8.95, "c": 5.432, "beta": 105.28}, "sites": [["Ca", "4e", 0, 0.1949, 0.25], ["Mg", "4e", 0, 0.5886, 0.25], ["Ge", "8f", 0.2156, 0.0991, 0.7727], ["O", "8f", 0.1081, 0.4089, 0.1333], ["O", "8f", 0.1355, 0.2633, 0.6591], ["O", "8f", 0.1411, 0.0286, 0.0144]], "relaxed_in": "r²SCAN", "starting_structure": "a calculated one from the Materials Cloud three-dimensional crystals database, as copied in the data set Massive Atomic Diversity"}, "ground_state": {"method": "r²SCAN", "program": "our DFT code", "energy_above_hull_meV_per_atom": 0, "magnetic_order": "none"}, "notes_on_the_results": {"notes": ["VASP then ran HSE06 on seven of the defect's structures and on the perfect cell, with the atoms held. Those are the states that were stable in r²SCAN or might become so, and the hybrid hasn't tested any other charge. The valence-band top is the perfect cell's highest level, moved by r²SCAN's step from its k-point to the true top, and the gap of 5.2 eV is HSE06's by our DFT code.", "A hybrid can put a charge's structures and spins in another order than r²SCAN does, and tends to favour bonds between anions. So any other one that r²SCAN had relaxed was to be repeated too, if by r²SCAN's differences of energy it would come within 0.2 eV of being stable in HSE06, or within 0.8 eV where it has more such bonds than r²SCAN's choice. That added two runs, at a charge of +2 and 0. For the charge of +2, a state with one more such bond lies 0.07 eV below the first one that HSE06 ran, and takes its place. r²SCAN had put it 0.64 eV above its own choice.", "As the Fermi level rises through the gap, the defect's charge goes from +2 to +1, then 0, then −1, then −2, then −4. (+2/+1) lies 0.75 eV above the valence-band top and 4.42 eV below the conduction-band bottom. (+1/0) lies 1.38 eV above the valence-band top and 3.79 eV below the conduction-band bottom. (0/−1) lies 2.53 eV above the valence-band top and 2.64 eV below the conduction-band bottom. (−1/−2) lies 3.39 eV above the valence-band top and 1.78 eV below the conduction-band bottom. (−2/−4) lies 3.60 eV above the valence-band top and 1.57 eV below the conduction-band bottom. It takes more than one electron at once, but there the charge −3 lies 0.08 eV higher, so near that a negative U isn't shown.", "Counting from the valence-band top, the study from r²SCAN's energies, in the same gap, has (+2/+1) at 0.86 eV; (+1/0) at 1.32 eV; (0/−1) at 2.72 eV; (−1/−2) at 3.31 eV; (−2/−3) at 3.38 eV; (−3/−4) at 3.56 eV.", "At a charge of −4, one Ge atom nearby moves 1.8 Å, to lie between two empty sites, and then has 6 O at 1.82 to 2.07 Å. At a charge of −2, one O atom nearby moves 1.6 Å, and then has 1 O at 1.49 Å. At a charge of −1, with one unpaired electron and 94% of the atoms' spin on two O, one O atom nearby moves 1.6 Å, and then has 1 O at 1.35 Å. At a charge of 0, with two unpaired electrons and 78% of the atoms' spin on two O, one O atom nearby moves 1.8 Å, into the empty site, and then has 1 O at 1.29 Å. At a charge of +1, with one unpaired electron and 89% of the atoms' spin on three O, one O atom nearby moves 1.8 Å, into the empty site, and then has 2 O at 1.35 to 1.47 Å. At a charge of +2, one O atom nearby moves 2.6 Å, into the empty site, and then has 2 O at 1.38 to 1.51 Å, while one other O atom moves 1.7 Å towards the site, and 4 atoms have between them formed 3 O–O bonds of 1.38 to 1.51 Å.", "At a charge of +1, HSE06 leaves a force of 1.8 eV/Å, net of any in the perfect cell, on an atom, so that state might gain up to some tenths of an eV by relaxing.", "In the study in r²SCAN, the last hole at a charge of +2 is bound hardly more deeply, if at all, than one that traps itself in the perfect crystal, which gains 0.79 eV with its self-interaction avoided. So it may belong or pass to the host, and that charge may not be stable. HSE06 often makes so wide a gap too narrow, by a few tenths of an eV or, in the widest, by over 2 eV, so levels may lie further from one edge or both than is given, and one just inside the true gap may be missed."]}, "run_times": {"this_property": ["Our DFT code, r²SCAN single point (20 atoms, 48 k-points): 13 s on 4 vCPUs (AMD EPYC).", "Our DFT code, HSE06 single point with band energies (20 atoms, 30 k-points, bands at 1 k-point): 58 s on 16 vCPUs (AMD EPYC).", "Our DFT code, r²SCAN single point with band energies (20 atoms, 90 k-points, bands at 4 k-points): 18 s on 4 vCPUs (AMD EPYC).", "Our DFT code, r²SCAN DFPT Γ-point phonons, permittivity and Born charges with their ground state (20 atoms, 48 k-points, further k-points of its own for the field's response): 53 s on 16 vCPUs (Intel Xeon).", "pydefect, finite-size charge corrections, 63 runs: 1 to 4 s each on 4 vCPUs, summing to 2.4 min.", "Its runs, timed or not, include those on the perfect crystal, and the semilocal search for the defect's structures."]}}